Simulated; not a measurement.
{"formula": "BPSe4", "space_group": "P222", "property": "electric field gradients and quadrupole couplings", "method": {"name": "r²SCAN+rVV10", "program": "dft", "known_error": "In our tests on 74 crystals, 83 quadrupole couplings of various elements lay typically 10% from the measured ones, and within 25% four times in five, though small ones can be far off."}, "notes": ["The gradients are for atoms at rest. Vzz is the tensor's principal value of largest size. A coupling is the size of eQVzz/h, for the isotope's tabulated quadrupole moment Q (Stone, IAEA, INDC(NDS)-0833, 2021). A site's number counts its element's sites in the structure's order.", "The remaining notes are on the crystal's structure and ground state.", "The gap in r²SCAN+rVV10 is typically 20 to 30% too narrow, by our tests."], "caution": "Some of these results are doubtful; see the notes after them.", "values": {"sites": {"B1": {"Vzz_1e21_V_per_m2": 0.097, "asymmetry": 0.65, "Vzz_axis": "along c", "isotope": "11B", "quadrupole_coupling_size_MHz": 0.095, "highest_NQR_line_MHz": 0.051}, "B2": {"Vzz_1e21_V_per_m2": -0.036, "asymmetry": 0.62, "Vzz_axis": "along b", "isotope": "11B", "quadrupole_coupling_size_MHz": 0.035, "highest_NQR_line_MHz": 0.019}, "P1": {"Vzz_1e21_V_per_m2": -0.3, "asymmetry": 0.13}, "P2": {"Vzz_1e21_V_per_m2": 0.33, "asymmetry": 0.36}, "Se1": {"Vzz_1e21_V_per_m2": 42.8, "asymmetry": 0.81}, "Se2": {"Vzz_1e21_V_per_m2": 42.0, "asymmetry": 0.91}}}, "structure": {"cell": {"a": 5.69, "b": 5.697, "c": 8.928}, "sites": [["B", "1a", 0, 0, 0], ["B", "1f", 0.5, 0, 0.5], ["P", "1b", 0.5, 0, 0], ["P", "1h", 0.5, 0.5, 0.5], ["Se", "4u", 0.2293, 0.208, 0.8786], ["Se", "4u", 0.2939, 0.2319, 0.3766]], "relaxed_in": "r²SCAN+rVV10", "starting_structure": "a calculated one from the Open Quantum Materials Database"}, "ground_state": {"method": "r²SCAN+rVV10", "program": "dft", "energy_above_hull_meV_per_atom": 57, "magnetic_order": "none"}, "notes_on_the_results": {"notes": ["By Löwdin's projections, B1's p orbital along the axis of Vzz holds 0.78 electrons, and the two across it 0.78 each on average; B2's p orbital along the axis of Vzz holds 0.76 electrons, and the two across it 0.77 each on average. These counts move charge from anions to cations, so they compare only between sites with like neighbours, and to about 0.03 electron. In our tests an imbalance of under 0.2 electron followed the gradient poorly.", "Where the asymmetry is near 1, Vzz's sign and axis say little."]}, "run_times": {"this_property": ["r²SCAN+rVV10 single point with electric field gradients (12 atoms, 150 k-points): 24 s on 4 vCPUs (AMD EPYC).", "r²SCAN+rVV10 single point (12 atoms, 150 k-points): 42 s on 4 vCPUs (AMD EPYC).", "Together these used 4.4 vCPU-minutes."]}}